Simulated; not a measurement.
{"formula": "La6Fe", "space_group": "Pnma", "property": "relaxed structure and formation energy", "method": {"name": "r²SCAN", "program": "dft", "known_error": "On magnetic metals in our tests, it missed measured formation enthalpies by 0.08 eV per atom and volumes by 2% on average. Its competing phases and elements may have used any of our builds. Put on one zero, their energies agreed within 0.13 meV per atom in nine of ten, but about one magnetic run in fifty ended in another state."}, "notes": ["A learned potential took the relaxation's first steps, and DFT finished it. No distortion of lower symmetry was looked for, except any that an order of spins or orbitals brings, so the crystal may be unstable against one.", "The hull is built from a list of measured and predicted phases of these elements, in the same method. Most of those were relaxed by a learned potential and then loosely by DFT, which in a few left the potential's cell as it was.", "In our tests the cohesive energies of 22 transition metals missed by 0.4 eV per atom on average, and a compound carries its elements' errors in proportion.", "The states at the Fermi level are averaged over about 0.1 eV.", "A label such as La1 counts that element's sites, in the structure's order.", "Our list of phases has no other structure of this formula, so none was compared.", "r²SCAN puts the magnetic metals Cr, Fe and Co too low in energy beside many of their compounds, so one that has been made can seem unstable, most of all where that element is among its competing phases. In our tests, the formation energies of CoSb, Co₂P, Zr₂Co, HfCo₂, FeGe, FeSi and Cr₃Si lay about 0.1 to 0.2 eV per atom above measured ones, but those of Pt's alloys with Cr or Fe (CrPt₃, FePt, FePt₃ and Fe₃Pt) lay about as far below.", "r²SCAN can give a metal moments that are too large, or that the real one lacks, and can choose the wrong order."], "values": {"formation_energy_eV_per_atom": 0.102, "energy_above_hull_meV_per_atom": 102, "cohesive_energy_eV_per_atom": 3.93, "band_gap_eV": 0.0, "states_at_fermi_level_per_eV_per_atom": 0.95, "unenhanced_sommerfeld_coefficient_mJ_per_K2_per_mol_of_atoms": 2.23, "density_g_per_cm3": 5.99, "volume_Å3_per_atom": 35.2, "magnetic_order": "ferromagnetic", "kind_of_order_is_decided_in_this_method": true, "net_moment_μB_per_formula_unit": 1.88, "dimensions_of_bonding": 3, "is_polar": false, "nearest_neighbours_Å": {"La–Fe": 2.71}, "neighbours": {"La1": "1 Fe at 2.74 Å and 12 La at 3.78 to 4.04 Å", "La2": "1 Fe at 2.90 Å and 12 La at 3.77 to 4.04 Å", "La3": "1 Fe at 2.71 Å and 12 La at 3.76 to 4.04 Å", "La4": "1 Fe at 2.81 Å and 12 La at 3.77 to 3.98 Å", "Fe": "6 La at 2.71 to 2.90 Å [octahedron, angles 83 to 97°]"}, "lowest_mixture_of_other_formulas": [{"formula": "La", "share_of_atoms": 0.857}, {"formula": "Fe", "share_of_atoms": 0.143}], "energy_above_that_mixture_meV_per_atom": 102}, "structure": {"cell": {"a": 12.593, "b": 11.598, "c": 6.749}, "sites": [["La", "4c", 0.0075, 0.25, 0.239], ["La", "4c", 0.241, 0.25, 0.5943], ["La", "8d", -0.0019, 0.5757, 0.2466], ["La", "8d", 0.2482, 0.5864, 0.5767], ["Fe", "4c", 0.3923, 0.25, 0.9174]], "relaxed_in": "r²SCAN", "before_relaxation": {"source": "a calculated one from the Alexandria database", "space_group": "Pnma", "cell": {"a": 12.467, "b": 11.653, "c": 6.597}, "sites": [["La", "4c", 0.0039, 0.25, 0.2352], ["La", "4c", 0.2382, 0.25, 0.5946], ["La", "8d", 0.0036, 0.5759, 0.2409], ["La", "8d", 0.2417, 0.5902, 0.5855], ["Fe", "4c", 0.3951, 0.25, 0.896]]}}, "notes_on_the_results": {"notes": ["The formation energy is relative to double hcp La and ferromagnetic bcc Fe."]}, "run_times": {"relaxation_and_ground_state": ["The learned potential PET-OMat, first guess at the structure, which DFT may not use (28 atoms): 8 s on 4 vCPUs (AMD EPYC).", "r²SCAN single point (28 atoms, 12 k-points, spin-polarised): 3.2 min on 4 vCPUs (Intel Xeon).", "r²SCAN single point, 21 runs (light settings): from 18 s (28 atoms, 32 k-points) to 4.7 min (56 atoms, 16 k-points, spin-polarised) on 16 vCPUs (Intel Xeon), summing to 50 min.", "r²SCAN relaxation, 5 runs (spin-polarised): from 3.0 min (28 atoms, 54 k-points, 2 steps) to 25 min (56 atoms, 24 k-points, 9 steps) on 16 vCPUs (Intel Xeon), summing to 44 min.", "r²SCAN relaxation (56 atoms, 48 k-points, spin-polarised, 2 steps): 2.4 h on 16 vCPUs (Intel Xeon).", "r²SCAN single point with band energies (28 atoms, 96 k-points, bands at 68 k-points, spin-polarised): 12 min on 16 vCPUs (Intel Xeon).", "Together these used 67 vCPU-hours."]}}